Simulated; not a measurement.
{"formula": "Cr6Ni16Si7", "space_group": "Fm-3m", "property": "electric field gradients and quadrupole couplings", "method": {"name": "r²SCAN", "program": "our DFT code", "known_error": "In our tests on 74 crystals, none a known magnet or with a U, 83 quadrupole couplings lay typically 10% from the measured ones, but small ones can be far off, and in four salts with nearly degenerate d orbitals Fe's Mössbauer splittings were mostly 1.6 to 3 times too large."}, "notes": ["The gradients are for atoms at rest. Vzz is the tensor's principal value of largest size. A coupling is the size of eQVzz/h, for the isotope's tabulated quadrupole moment Q (Stone, IAEA, INDC(NDS)-0833, 2021). A site's number counts its element's sites in the structure's order.", "The remaining notes are on the crystal's structure and ground state.", "r²SCAN can give a metal moments that are too large, or that the real one lacks, and can choose the wrong order."], "caution": "Some of these results are doubtful; see the notes after them.", "structure": {"cell": {"a": 11.031}, "sites": [["Cr", "24e", 0.3084, 0, 0], ["Ni", "32f", 0.1174, 0.1174, 0.1174], ["Ni", "32f", 0.3316, 0.3316, 0.3316], ["Si", "4a", 0, 0, 0], ["Si", "24d", 0, 0.25, 0.25]], "relaxed_in": "r²SCAN", "starting_structure": "a calculated one from the Materials Project"}, "values": {"sites": {"Cr": {"Vzz_1e21_V_per_m2": 2.02, "asymmetry": 0.13, "Vzz_axis": "along ⟨100⟩", "isotope": "53Cr", "quadrupole_coupling_size_MHz": 7.33, "highest_NQR_line_MHz": 3.67}, "Ni1": {"Vzz_1e21_V_per_m2": -1.55, "asymmetry": 0.37, "isotope": "61Ni", "quadrupole_coupling_size_MHz": 6.09, "highest_NQR_line_MHz": 3.11}, "Ni2": {"Vzz_1e21_V_per_m2": -0.88, "asymmetry": 0.2, "isotope": "61Ni", "quadrupole_coupling_size_MHz": 3.45, "highest_NQR_line_MHz": 1.74}, "Si1": {"Vzz_1e21_V_per_m2": -0.47, "asymmetry": 0.0}, "Si2": {"Vzz_1e21_V_per_m2": -3.77, "asymmetry": 0.37}}}, "ground_state": {"method": "r²SCAN", "program": "our DFT code", "energy_above_hull_meV_per_atom": 0, "magnetic_order": "ferrimagnetic"}, "notes_on_the_results": {"notes": ["Among the atoms of Cr, Vzz lies along 3 different directions.", "By Löwdin's projections, Cr's d orbitals hold 4.99 electrons, and dxy + dx²−y² − (dxz + dyz)/2 − dz² is −0.01, with z along the axis of Vzz. These counts move charge from anions to cations, so they compare only between sites with like neighbours, and to about 0.03 electron. A positive imbalance makes Vzz more positive, but uneven p orbitals, which aren't counted, often outweigh it.", "The gradient at Ni1 and Ni2 is less sure than the known error says. In our repeats of gradients over 0.3 × 10²¹ V/m² that passed our other checks, our DFT code's and VASP's sizes differed by over a quarter at 17 of 48 sites of Ni and 12 of 44 of Ir, against 4% of all others.", "At Ni1, Ni2, Si1 and Si2, a coarser mesh of k-points may change the gradient by up to a quarter, or by 0.04 × 10²¹ V/m² where it is small.", "The gradients are those of the magnetic state, whose order, uneven filling of the orbitals or slight distortion can give a site a gradient or an asymmetry that the structure's symmetry forbids. Where it makes a site's atoms differ, the largest is given. Vzz runs from +1.74 to +2.02 at Cr and from −3.77 to −3.52 at Si2. An NQR line leaves out the hyperfine field of that order, which would split it.", "The remaining notes are on the crystal's structure and ground state.", "A non-collinear magnetic order, of which none was calculated, is likely to be lower.", "In its magnetic order, a distortion shifts atoms by up to 0.03 Å, which is averaged out in the structure that is given."]}, "run_times": {"this_property": ["Our DFT code, r²SCAN single point with electric field gradients, 2 runs (29 atoms, spin-polarised): 67 s (192 k-points) and 1.7 min (7×7×7 k-mesh) on 16 vCPUs (AMD EPYC).", "Our DFT code, r²SCAN single point (29 atoms, 432 k-points, spin-polarised): 2.7 min on 16 vCPUs (AMD EPYC).", "Together these used 89 vCPU-minutes."]}}